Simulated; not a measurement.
{"material": "amorphous B₀.₆Nb₀.₄O₁.₉ on 4H-SiC", "family": "amorphous insulators on GaN and silicon carbide", "design": {"channel": "4H-SiC", "host": "B", "guest": "Nb", "share": 0.4, "nitrogen": 0}, "what": "band alignment of amorphous B₀.₆Nb₀.₄O₁.₉ on 4H-SiC(0001)", "method": "The line-up is the mean of 10 stacks in r²SCAN, and the insulator's edges are the median of 6 vibrating cells in dielectric-dependent PBE0. All were quenched with the learned potential PET-MAD. The channel's edges are HSE06's, with spin–orbit coupling. The code is our DFT code, but for the channel's lattice and spin–orbit shift and the permittivity, which are VASP's. The interfaces are abrupt, with no interlayer. A stack has a gap if r²SCAN gives it over 0.3 eV at its one k-point. The others are averaged in, and the barriers are unsound if they are the majority. The optical permittivity is from r²SCAN in VASP.", "check_against_measurements": {"summary": "Barriers for holes were compared with 18 photoemission values from three groups, mostly of simple oxides on GaN. A change of insulator within one group's values was 0.63 eV off, against 1.03 eV for predicting no change, but among the metal oxides alone it was hardly better than predicting no change. Barriers for electrons failed the same check (1.6 eV off, no better than no change), and oxynitrides, the interface's own dipole and the other properties are unchecked.", "properties": {"barrier for holes": {"bar": "missed, with an error in a change of 0.63 eV, where 0.5 was allowed and predicting no change gives 1.03", "least_change_taken_as_resolved": "0.65 eV"}}, "failed": {"barrier for electrons": "an error in a change of 1.63 eV, against a bar of 0.50 and 1.60 for predicting no change"}}, "known_limit": "Against 12 measured cases on GaN and SiC, ten of this method's conduction edges were within about 0.8 eV, as often high as low. MgO's was about 3 eV too low, and that of an oxide of Al and Ti 1.5 eV too high. So a change in the barrier for electrons between insulators was no better than predicting none.", "caveats": ["By our own rule, a cell is partly crystallised if its cations' strongest Bragg peak is over half a perfect crystal's. Glassy ones have 0.15 to 0.4 of it, and some lie between.", "The hybrid's gaps of these glasses can miss those of real films by about 2 eV either way. Silica's is 9.9 eV against a measured 8.9 (Afanas'ev and Stesmans, 2000), and MgO's barriers on GaN are 2.3 eV for holes and 0.1 for electrons, against a measured 1.2 and 2.8 (Supardan and colleagues, 2019)."], "percent_of_stacks_with_a_gap": 100.0, "channel_gap_ev": 3.137, "values": {"electron_barrier_ev": 0.475, "hole_barrier_ev": 2.639, "insulator_gap_ev": 6.251, "density_g_cm3": 2.667, "optical_permittivity": 2.859}, "standard_errors_of_sampling": {"electron_barrier_ev": 0.152, "hole_barrier_ev": 0.16, "insulator_gap_ev": 0.206, "density_g_cm3": 0.05, "optical_permittivity": 0.1}, "partly_crystallised_but_counted_with_the_rest": {"stacks": "0 of 10", "cells_of_the_glass": "0 of 6"}, "definitions": "The barrier for holes is the channel's valence edge less the insulator's, and that for electrons is the insulator's conduction edge less the channel's. By our own rule, the glass's valence edge passes over one filled level for every 20 anions, which in oxides usually puts it 0.2 to 0.7 eV under the highest, and with nitrogen can put it further. Its conduction edge passes over up to as many empty levels that are spread over fewer than ten atoms.", "run_times": ["r²SCAN and HSE06 on the channel's crystal in our DFT code (8 atoms): 8 s on 16 vCPUs (Intel Xeon).", "melt, quench and vibrations of the glass with PET-MAD, 6 runs (116 atoms): 2,376 to 4,167 s each on 4 vCPUs (AMD EPYC).", "r²SCAN relaxation of the glass in our DFT code, 6 runs (116 atoms): 283 to 1,138 s each on 16 vCPUs (AMD EPYC, Intel Xeon).", "levels of the glass in our DFT code, once with HSE06 and twice with dielectric-dependent PBE0, 6 runs (116 atoms): 295 to 1,042 s each on 16 vCPUs (AMD EPYC, Intel Xeon).", "melt and quench of the insulator on the channel with PET-MAD, 10 runs (290 atoms): 1,034 to 2,126 s each on 16 vCPUs (AMD EPYC, Intel Xeon).", "r²SCAN relaxation of the stack in our DFT code, 10 runs (386 atoms): 298 to 836 s each on 16 vCPUs (AMD EPYC, Intel Xeon)."]}